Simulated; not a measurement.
{"formula": "InAl7N8", "space_group": "Cm", "property": "a dopant's or impurity's charge states, levels and formation energy", "of": {"defect": "interstitial Pt"}, "series": ["Guests between the atoms in InAl7N8 (Cm)", "Pt between the atoms in different crystals"], "results": {"r²SCAN": {"method": {"name": "r²SCAN supercell at one k-point, searched from several starting structures in PBEsol, corrected for its size, and set against HSE06's band edges, with the energies of the states that are stable or nearly so from a larger supercell of 128 atoms", "program": "VASP 6.6.1 for the supercells and the alignment of the band edges, and our DFT code for the host's permittivities, gap in HSE06 and competing phases, with our own scripts for the search, the relaxations and the size correction", "known_error": "As it's run here, against 10 measured levels of interstitials (all in Si or Ge), this method was 0.08 eV off on average, or 7% of the gap (18% at worst), where guessing mid-gap is 27% off. Any that it didn't find in the gap (2) count as at its edge. That passed our mark. As it's run here, against 33 measured levels of 4d and 5d metals on a site (21 in Si or Ge), this method was 0.18 eV off on average, or 14% of the gap (35% at worst), and mostly too high, where guessing mid-gap is 26% off. Any that it didn't find in the gap (5) count as at its edge. That passed our mark. The tests of the method as it's run here weren't blind: the calculation, and our rules for which values count, were refined after results on those cases had been seen, though nothing was fitted to them. Formation energies were checked only for 8 interstitial 3d metals in Si, and were 0.43 eV (16%) from measured ones on average, and mostly too low.", "formation_energies": "They are VASP's, all lowered by 0.04 eV, which is our DFT code's difference from it on single points at a charge of 0, each with its own elements. That is because VASP's PAW files here are lighter."}, "values": {"host_band_gap_in_HSE06_eV": 4.53, "stable_charges": [4, 2, 1, 0], "further_charges_may_be_stable": true, "transition_levels": [{"charges": "+4/+2", "above_valence_band_eV": 0.58, "below_conduction_band_eV": 3.95}, {"charges": "+2/+1", "above_valence_band_eV": 1.03, "below_conduction_band_eV": 3.5}, {"charges": "+1/0", "above_valence_band_eV": 1.5, "below_conduction_band_eV": 3.03}], "formation_energy_with_fermi_level_at_valence_band_top_eV": {"+4": 3.81, "+3": 4.44, "+2": 4.99, "+1": 6.01, "0": 7.51, "-1": 12.38}, "formation_energy_with_fermi_level_in_mid_gap_eV": 7.51, "growth_for_these_energies": {"chemical_potentials_from_elements_at_0_K_eV": {"Pt": -1.88}, "in_equilibrium_with": ["the phases into which the crystal would decompose, in its place", "elemental In", "solid InN from the Materials Project", "solid PtIn₄ from our own calculations"]}, "unpaired_electrons": {"+4": 0, "+2": 0, "+1": 1, "0": 0}, "capture_of_a_carrier": {"charge_before": 1, "captures": "electron", "zero_phonon_line_eV": 3.03, "relaxation_energy_eV": 1.01, "mean_phonon_energy_meV": 57, "huang_rhys_factor": null, "classical_barrier_to_nonradiative_capture_eV": 1.01, "emission_peak_if_radiative_eV": 2.02, "emission_width_at_300_K_eV": 0.63}}, "bader_charges": {"method": "Bader's partition of r²SCAN's density in our DFT code, on VASP's structures and spins, in units of e. They are usually much smaller than formal charges.", "by_the_cell's_charge": {"+4": {"guest": 0.74, "nearest_neighbours": [{"element": "Al", "count": 3, "mean_charge": 2.51, "in_the_perfect_crystal": 2.5}, {"element": "N", "count": 6, "mean_charge": -2.01, "in_the_perfect_crystal": -2.38}]}, "+2": {"guest": -0.14, "nearest_neighbours": [{"element": "N", "count": 2, "mean_charge": -1.86, "in_the_perfect_crystal": -2.49}]}, "+1": {"guest": -0.52, "nearest_neighbours": [{"element": "Al", "count": 1, "mean_charge": 2.49, "in_the_perfect_crystal": 2.5}, {"element": "N", "count": 2, "mean_charge": -1.92, "in_the_perfect_crystal": -2.49}]}, "0": {"guest": -0.79, "nearest_neighbours": [{"element": "Al", "count": 2, "mean_charge": 2.47, "in_the_perfect_crystal": 2.5}, {"element": "N", "count": 2, "mean_charge": -2.11, "in_the_perfect_crystal": -2.49}]}}}, "second_code": {"method": "Our DFT code repeated the stable states in r²SCAN as single points on VASP's structures and spins, with its own PAW files and its own energies of the elements. It then searched each for a lower electronic state, with the spin free and the atoms held. The structures, the band edges, any change in a larger supercell and any hydrogen-like estimate are taken from the first calculation, so those aren't checked.", "levels_above_valence_band": {"(+4/+2)": {"VASP_eV": 0.58, "dft_eV": 0.61, "difference_as_percent_of_the_gap": 0.7}, "(+2/+1)": {"VASP_eV": 1.03, "dft_eV": 1.04, "difference_as_percent_of_the_gap": 0.2}, "(+1/0)": {"VASP_eV": 1.5, "dft_eV": 1.5, "difference_as_percent_of_the_gap": 0.0}}, "formation_energy_from_the_elements_in_mid_gap": {"VASP_eV": 5.68, "dft_eV": 5.64, "difference_as_percent": -0.7}, "search_by_charge": {"+4": "It found no state more than 0.05 eV lower.", "+2": "It found no state more than 0.05 eV lower.", "+1": "It found no state more than 0.05 eV lower.", "0": "It found no state more than 0.05 eV lower."}}, "g0w0": {"method": "Our DFT code ran G₀W₀ from r²SCAN, without spin–orbit coupling, on the host's own cell, with a k-mesh of 3×3×3, and on the defect's closed shells, with the supercell's 64 sites and one k-point. A closed shell's quasiparticle gives the level with the atoms held, and our own code corrects that for the cell's size, taking its charge as a point. VASP's energy of the relaxation that follows is added where an electron leaves, and subtracted where one arrives. A level that takes several electrons at once is the mean of its steps. These levels weren't converged in the cell's size or checked against measurements, and a d or f level can depend strongly on the functional from which G₀W₀ starts.", "host's_gap_eV": 5.17, "levels": {"(+4/+2)": {"r²SCAN's_level_as_percent_of_HSE06's_gap": 13, "G₀W₀'s_level_above_its_valence_band_eV": 0.5, "as_percent_of_its_gap": 10, "steps": [{"from_charge": 4, "to_charge": 3, "G₀W₀'s_level_with_the_atoms_held_eV": 1.44, "r²SCAN's_relaxation_energy_eV": 0.93, "change_in_a_larger_supercell_eV": 0.09}, {"from_charge": 2, "to_charge": 3, "G₀W₀'s_level_with_the_atoms_held_eV": -0.68, "r²SCAN's_relaxation_energy_eV": 1.22, "change_in_a_larger_supercell_eV": -0.14}]}, "(+2/+1)": {"r²SCAN's_level_as_percent_of_HSE06's_gap": 23, "G₀W₀'s_level_above_its_valence_band_eV": 1.08, "as_percent_of_its_gap": 21, "steps": [{"from_charge": 2, "to_charge": 1, "G₀W₀'s_level_with_the_atoms_held_eV": 1.83, "r²SCAN's_relaxation_energy_eV": 0.98, "change_in_a_larger_supercell_eV": 0.23}]}, "(+1/0)": {"r²SCAN's_level_as_percent_of_HSE06's_gap": 33, "G₀W₀'s_level_above_its_valence_band_eV": 1.49, "as_percent_of_its_gap": 29, "steps": [{"from_charge": 0, "to_charge": 1, "G₀W₀'s_level_with_the_atoms_held_eV": 0.54, "r²SCAN's_relaxation_energy_eV": 0.81, "change_in_a_larger_supercell_eV": 0.15}]}}}}, "HSE06": {"method": {"name": "HSE06 supercell at one k-point, with the atoms relaxed from where r²SCAN left them after a search in PBEsol, and corrected for its size, with r²SCAN's changes of energy in a larger supercell of 128 atoms", "program": "Our DFT code, after the semilocal runs in VASP 6.6.1, with our own scripts for the search, the relaxations and the size correction", "known_error": "As it's run here, against 9 measured levels of interstitials (all in Si or Ge), this method was 0.13 eV off on average, or 12% of the gap (28% at worst), where guessing mid-gap is 26% off. Any that it didn't find in the gap (2) count as at its edge. That missed our pass mark, since it lacked over a fifth of the levels. It gave no value for 1 more. As it's run here, against 33 measured levels of 4d and 5d metals on a site (21 in Si or Ge), this method was 0.12 eV off on average, or 10% of the gap (32% at worst), and mostly too high, where guessing mid-gap is 26% off. Any that it didn't find in the gap (6) count as at its edge. That passed our mark. The tests of the method as it's run here weren't blind: the calculation, and our rules for which values count, were refined after results on those cases had been seen, though nothing was fitted to them."}, "values": {"host_band_gap_eV": 4.54, "stable_charges": [4, 2, 1, 0], "further_charges_may_be_stable": true, "transition_levels": [{"charges": "+4/+2", "above_valence_band_eV": 0.57, "below_conduction_band_eV": 3.97}, {"charges": "+2/+1", "above_valence_band_eV": 0.95, "below_conduction_band_eV": 3.59}, {"charges": "+1/0", "above_valence_band_eV": 1.33, "below_conduction_band_eV": 3.21}], "capture_of_a_carrier": {"charge_before": 1, "captures": "electron", "zero_phonon_line_eV": 3.21, "relaxation_energy_eV": 1.07, "mean_phonon_energy_meV": 59, "huang_rhys_factor": null, "classical_barrier_to_nonradiative_capture_eV": 1.08, "emission_peak_if_radiative_eV": 2.14, "emission_width_at_300_K_eV": 0.65}}}, "DD-RSH-CAM": {"method": {"name": "DD-RSH-CAM supercell at one k-point, with the atoms relaxed from where r²SCAN left them after a search in PBEsol, and corrected for its size, with r²SCAN's changes of energy in a larger supercell of 128 atoms", "program": "Our DFT code, after the semilocal runs in VASP 6.6.1, with our own scripts for the search, the relaxations and the size correction", "known_error": "As it's run here, against 9 measured levels of interstitials (all in Si or Ge), this method was 0.23 eV off on average, or 20% of the gap (54% at worst), and mostly too high, where guessing mid-gap is 26% off. Any that it didn't find in the gap (2) count as at its edge. That missed our pass mark, since it lacked over a fifth of the levels. It gave no value for 1 more. As it's run here, against 31 measured levels of 4d and 5d metals on a site (21 in Si or Ge), this method was 0.17 eV off on average, or 13% of the gap (32% at worst), and mostly too high, where guessing mid-gap is 25% off. Any that it didn't find in the gap (6) count as at its edge. That passed our mark. It gave no value for 2 more. The tests of the method as it's run here weren't blind: the calculation, and our rules for which values count, were refined after results on those cases had been seen, though nothing was fitted to them."}, "values": {"host_band_gap_eV": 5.22, "stable_charges": [4, 3, 2, 1, 0], "further_charges_may_be_stable": true, "transition_levels": [{"charges": "+4/+3", "above_valence_band_eV": 0.97, "below_conduction_band_eV": 4.25}, {"charges": "+3/+2", "above_valence_band_eV": 1.11, "below_conduction_band_eV": 4.11}, {"charges": "+2/+1", "above_valence_band_eV": 1.26, "below_conduction_band_eV": 3.96}, {"charges": "+1/0", "above_valence_band_eV": 1.84, "below_conduction_band_eV": 3.37}], "capture_of_a_carrier": {"charge_before": 1, "captures": "electron", "zero_phonon_line_eV": 3.37, "relaxation_energy_eV": 1.13, "mean_phonon_energy_meV": 58, "huang_rhys_factor": null, "classical_barrier_to_nonradiative_capture_eV": 1.12, "emission_peak_if_radiative_eV": 2.25, "emission_width_at_300_K_eV": 0.67}}}}, "formation_energy_from_the_elements_in_mid_gap": {"about": "The guest comes from its element at 0 K, and any atom that it replaces returns to its own, so no compound limits their chemical potentials. The Fermi level is in the middle of HSE06's gap, and each method has its own lowest charge there. The elements have r²SCAN's structures and magnetic orders in each method, but for weak moments and moves worth under 0.05 eV, and any change that r²SCAN found in a larger supercell is added in each. Unless it's noted otherwise, the r²SCAN and rev-vdW-DF2 values are VASP's, shifted by our DFT code's difference from it on single points in r²SCAN. The HSE06 value comes from the same code and supercells as its levels, with no dispersion forces. The rev-vdW-DF2 value comes from single points in VASP on r²SCAN's structures and spins, at each charge within 0.5 eV of the lowest in r²SCAN. HSE06's and rev-vdW-DF2's formation energies haven't been checked against measurements. HSE06's value rests on elemental Pt, and a hybrid is poorly suited to a metal with partly filled d bands.", "r²SCAN": {"program": "VASP, shifted towards our DFT code", "charge": 0, "energy_eV": 5.64}, "HSE06": {"program": "our DFT code", "charge": 0, "energy_eV": 5.34, "by_charge_with_fermi_level_at_valence_band_top_eV": {"+4": 1.92, "+2": 3.06, "+1": 4.01, "0": 5.34}}, "rev-vdW-DF2": {"program": "VASP, shifted towards our DFT code", "charge": 0, "energy_eV": 5.79}, "agreement": {"on_the_sign": "they agree", "spread_eV": 0.45, "spread_as_percent_of_the_mean_size": 8}}, "explaining_quantities": {"about": "These are for the first supercell, and the charges that came out stable, except those whose energy is only an estimate. Each functional relaxes from the last one's structure, and stops once it's predicted to gain under 8 meV more (16 in r²SCAN, after its first step), so distances may be a few hundredths of an Å off its own minimum, or still the last one's. One k-point can split bonds that should be equal, by as much as 6% for a soft centre in a narrow gap, and so a splitting of that size doesn't show a real distortion. A guest's move off its site may be false too. Orbitals are Kohn–Sham ones at the supercell's one k-point, which misses the band edges, and count from that functional's own valence-band top with no correction for the cell's charge, so they aren't transition levels. The nearest atoms needn't all be bonded.", "host_band_edges_on_r²SCAN's_structure_with_the_mean_potentials_aligned": {"r²SCAN": {"valence_band_top_eV": 0.0, "conduction_band_bottom_eV": 3.81}, "HSE06": {"valence_band_top_eV": -0.63, "conduction_band_bottom_eV": 3.9}}, "host_static_permittivity_in_r²SCAN_principal_values": [8.3, 8.3, 9.5], "r²SCAN": {"moments_and_shares": "within VASP's atomic spheres", "by_charge": {"+4": {"nearest_atoms_Å": {"N": [2.13, 2.13, 2.17, 2.19, 2.22, 2.22], "Al": [2.36, 2.52, 2.52]}, "largest_move_of_a_host_atom_Å": 0.93, "the_cell's_moment_μB": 0, "highest_filled_orbital": {"eV": -0.29, "percent_on_the_guest": 1}, "lowest_empty_orbital": {"eV": 1.81, "percent_on_the_guest": 52}}, "+2": {"nearest_atoms_Å": {"N": [1.83, 2.21, 2.29], "Al": [2.31]}, "largest_move_of_a_host_atom_Å": 0.87, "the_cell's_moment_μB": 0, "highest_filled_orbital": {"eV": 0.12, "percent_on_the_guest": 43}, "lowest_empty_orbital": {"eV": 1.29, "percent_on_the_guest": 48}}, "+1": {"nearest_atoms_Å": {"N": [1.89, 2.14], "Al": [2.3, 2.31]}, "largest_move_of_a_host_atom_Å": 1.03, "the_cell's_moment_μB": 1, "moment_on_the_guest_μB": 0.27, "highest_filled_orbital": {"eV": 0.52, "percent_on_the_guest": 56}, "lowest_empty_orbital": {"eV": 1.53, "percent_on_the_guest": 39}}, "0": {"nearest_atoms_Å": {"N": [2.03, 2.07], "Al": [2.19, 2.36]}, "largest_move_of_a_host_atom_Å": 1.15, "the_cell's_moment_μB": 0, "highest_filled_orbital": {"eV": 0.63, "percent_on_the_guest": 61}, "lowest_empty_orbital": {"eV": 4.45, "percent_on_the_guest": 20}}}}, "HSE06": {"moments_and_shares": "Hirshfeld's and Voronoi's, in our DFT code", "by_charge": {"+4": {"nearest_atoms_Å": {"N": [2.11, 2.11, 2.14, 2.16, 2.19, 2.19], "Al": [2.36, 2.53, 2.54]}, "largest_move_of_a_host_atom_Å": 0.93, "the_cell's_moment_μB": 0, "highest_filled_orbital": {"eV": -0.3, "percent_on_the_guest": 1}, "lowest_empty_orbital": {"eV": 2.99, "percent_on_the_guest": 40}}, "+2": {"nearest_atoms_Å": {"N": [1.82, 2.18, 2.24], "Al": [2.32]}, "largest_move_of_a_host_atom_Å": 0.89, "the_cell's_moment_μB": 0, "highest_filled_orbital": {"eV": 0.12, "percent_on_the_guest": 30}, "lowest_empty_orbital": {"eV": 2.38, "percent_on_the_guest": 37}}, "+1": {"nearest_atoms_Å": {"N": [1.88, 2.11], "Al": [2.31, 2.33]}, "largest_move_of_a_host_atom_Å": 1.04, "the_cell's_moment_μB": 1, "moment_on_the_guest_μB": 0.3, "highest_filled_orbital": {"eV": 0.42, "percent_on_the_guest": 39}, "lowest_empty_orbital": {"eV": 2.44, "percent_on_the_guest": 28}}, "0": {"nearest_atoms_Å": {"N": [2.01, 2.05], "Al": [2.2, 2.38]}, "largest_move_of_a_host_atom_Å": 1.16, "the_cell's_moment_μB": 0, "highest_filled_orbital": {"eV": 0.58, "percent_on_the_guest": 41}, "lowest_empty_orbital": {"eV": 5.28, "percent_on_the_guest": 9}}}}, "DD-RSH-CAM": {"moments_and_shares": "Hirshfeld's and Voronoi's, in our DFT code", "by_charge": {"+4": {"nearest_atoms_Å": {"N": [2.11, 2.11, 2.13, 2.15, 2.19, 2.19], "Al": [2.35, 2.53, 2.54]}, "largest_move_of_a_host_atom_Å": 0.94, "the_cell's_moment_μB": 0, "highest_filled_orbital": {"eV": -0.31, "percent_on_the_guest": 1}, "lowest_empty_orbital": {"eV": 3.94, "percent_on_the_guest": 39}}, "+3": {"nearest_atoms_Å": {"N": [2.1, 2.14, 2.23, 2.26, 2.29, 2.39], "Al": [2.38, 2.52, 2.52]}, "largest_move_of_a_host_atom_Å": 0.96, "the_cell's_moment_μB": 1, "moment_on_the_guest_μB": 0.53, "highest_filled_orbital": {"eV": 0.74, "percent_on_the_guest": 31}, "lowest_empty_orbital": {"eV": 4.01, "percent_on_the_guest": 39}}, "+2": {"nearest_atoms_Å": {"N": [1.81, 2.18, 2.24], "Al": [2.31]}, "largest_move_of_a_host_atom_Å": 0.89, "the_cell's_moment_μB": 0, "highest_filled_orbital": {"eV": 0.14, "percent_on_the_guest": 29}, "lowest_empty_orbital": {"eV": 3.31, "percent_on_the_guest": 37}}, "+1": {"nearest_atoms_Å": {"N": [1.88, 2.11], "Al": [2.3, 2.33]}, "largest_move_of_a_host_atom_Å": 1.04, "the_cell's_moment_μB": 1, "moment_on_the_guest_μB": 0.27, "highest_filled_orbital": {"eV": 0.5, "percent_on_the_guest": 37}, "lowest_empty_orbital": {"eV": 3.49, "percent_on_the_guest": 25}}, "0": {"nearest_atoms_Å": {"N": [2.02, 2.04], "Al": [2.2, 2.37]}, "largest_move_of_a_host_atom_Å": 1.15, "the_cell's_moment_μB": 0, "highest_filled_orbital": {"eV": 0.65, "percent_on_the_guest": 39}, "lowest_empty_orbital": {"eV": 6.11, "percent_on_the_guest": 5}}}}}, "structure": {"host": {"relaxed_in": "r²SCAN", "relaxed_by": "our DFT code", "cell": {"a": 10.17, "b": 6.315, "c": 7.464, "beta": 132.77}, "sites": [["In", "2a", 0, 0, 0], ["Al", "2a", 0.0872, 0, 0.6678], ["Al", "2a", 0.5008, 0, 0.0076], ["Al", "2a", 0.5767, 0, 0.6676], ["Al", "4b", 0.2497, 0.2528, 0.5039], ["Al", "4b", 0.3373, 0.2498, 0.1753], ["N", "2a", 0.2086, 0, 0.0022], ["N", "2a", 0.277, 0, 0.6695], ["N", "2a", 0.6919, 0, 0.0059], ["N", "2a", 0.7506, 0, 0.6437], ["N", "4b", 0.0273, 0.2674, 0.1858], ["N", "4b", 0.439, 0.2528, 0.5054]], "starting_structure": "an ordered model of a disordered alloy, made by putting other elements into a structure from the Materials Project or the Crystallography Open Database and relaxing it with the learned potential PET-OMat"}, "defect_in_r²SCAN": {"supercell_vectors_Å": [[-5.07, 6.315, 5.478], [5.07, 6.315, -5.478], [-5.1, 6.315, -5.481]], "the_16_nearest_atoms_from_the_guest_by_charge_Å": {"+4": [["N", 1.4, -1.33, 0.91], ["N", -1.46, -1.35, -0.78], ["N", 1.44, 0.1, -1.61], ["N", 1.15, 1.61, 0.96], ["N", -1.4, 1.57, -0.71], ["N", -1.42, 0.18, 1.7], ["Al", -0.86, 1.91, 1.09], ["Al", -1.66, -1.56, 1.07], ["Al", -1.63, 0.14, -1.92], ["Al", 2.09, -1.52, -0.83], ["Al", 1.96, 1.77, -0.81], ["Al", 2.02, 0.13, 1.96], ["In", -0.67, -3.03, -1.78], ["N", 1.43, -2.99, -1.75], ["In", -0.66, 0.12, 3.7], ["In", -0.75, 3.29, -1.78]], "+2": [["N", 1.07, -0.38, 1.43], ["N", -1.92, -0.37, -1.02], ["N", 0.57, 1.14, -1.9], ["Al", 1.52, -0.54, -1.65], ["Al", -2.17, -0.43, 0.99], ["Al", -1.41, 1.26, -1.95], ["Al", 1.39, 1.35, 2.02], ["N", 0.64, -2.11, -2.03], ["N", 0.86, 2.77, 0.91], ["Al", -1.29, -2.03, -1.91], ["N", -2.1, 1.13, 1.95], ["In", -1.25, 2.68, 0.86], ["Al", 1.31, 2.74, -0.92], ["Al", 1.41, -2.12, 1.93], ["N", -2.1, -1.96, 1.94], ["N", 3.26, -0.43, -1.17]], "+1": [["N", 1.47, -0.14, 1.19], ["N", -1.78, -0.15, -1.18], ["Al", -2.09, -0.19, 0.93], ["Al", 1.61, -0.19, -1.65], ["Al", -1.09, 1.48, -2.06], ["N", 0.87, 1.49, -2.16], ["Al", 1.66, 1.57, 1.81], ["Al", -1.08, -1.77, -2.05], ["N", 0.87, -1.82, -2.17], ["N", -1.96, 1.39, 1.84], ["Al", 1.65, -1.87, 1.78], ["In", -1.02, 2.86, 0.71], ["N", -1.98, -1.75, 1.85], ["N", 1.1, 2.99, 0.73], ["In", -1.02, -3.2, 0.72], ["Al", 1.54, 2.98, -1.11]], "0": [["N", 1.86, -0.13, 0.78], ["N", -1.49, -0.13, -1.43], ["Al", -1.77, -0.16, 1.28], ["Al", 1.99, -0.17, -1.27], ["Al", -0.75, 1.49, -2.05], ["Al", -0.73, -1.74, -2.04], ["N", 1.25, 1.47, -2.06], ["N", 1.25, -1.76, -2.06], ["In", -0.69, 2.83, 0.73], ["Al", 1.97, 1.47, 1.73], ["N", -1.68, 1.5, 2.0], ["Al", 1.97, -1.74, 1.73], ["N", -1.68, -1.8, 2.0], ["In", -0.69, -3.13, 0.75], ["N", 1.43, 2.99, 0.77], ["Al", -3.32, -0.14, -1.19]]}}}, "notes": {"on all the methods": ["Charges from +4 to −2 were calculated, in a supercell of 64 atoms whose images lie 9.8 Å apart. There, at one mean-value k-point, away from Γ, VASP relaxed 277 defect structures with PBEsol, and then, with r²SCAN, the best at each charge that the defect held. A relaxation stops, often at its first step in the second functional, once it is predicted to gain under 4 meV more in the first or 8 meV in the second (16 after its first step), and that gain is counted. One that runs out of steps may have up to 50 meV left. The size correction (after Kumagai and Oba) uses a static permittivity of 8.3 to 9.5 by axis. Of the structures in PBEsol, 144 began from random places, at charges of +4, +3, +2, +1, 0 and −1. An earlier best structure at each such charge was also relaxed further in PBEsol, towards a tolerance of 0.2 meV. Where PBEsol left other forms near the best there, the lowest few were relaxed in r²SCAN too. Last, eleven in PBEsol began from the best structure of a nearby charge, which led to a lower state at a charge of +1. That stage, with its finds carried to nearby charges, lowered the first supercell's own state by 0.48 eV at +2, 0.28 eV at +1 and 1.06 eV at 0. Since the first supercell's size can decide between close structures, one more of them, at a charge of +2, was relaxed in r²SCAN in a larger one too. No clearly lower state came of that.", "No charge more positive than +4 was calculated, though it may reach one, so a level may be missing, and the formation energy too high.", "Only its likeliest places and some random ones were calculated, so a lower one may have been missed.", "A guest that takes a host atom's site, and leaves that atom between the others, can count as this defect too, but the search often misses such forms. The values aren't compared with those of the two as separate defects, which may cost less.", "Only the nearest neighbours are listed, so longer bonds may be left out.", "Every value leaves out spin–orbit coupling, which in r²SCAN hardly changes the host's gap. It is strong in the 5d shell of Pt, so any level or spin that involves that shell is less sure.", "The host was relaxed with its symmetry kept. On a coarser k-mesh that both codes took, VASP's gap with the supercell's PAW files differs from our DFT code's in HSE06 by −0.011 eV (−0.2%), and in DD-RSH-CAM by −0.041 eV (−0.8%). The conduction-band bottom is set by our DFT code's gap, so depths below it from VASP's cells would change by as much against VASP's own.", "DD-RSH-CAM's share of exact exchange comes from the electronic permittivity in r²SCAN, and wasn't made self-consistent. Fitted to the screening in the random-phase approximation on r²SCAN's bands, its inverse range is 1.43 Å⁻¹.", "The search can still miss a lower structure. In 91 settled defects of a random sample, twelve further random starting structures at each charge that they held lowered the least energy at some Fermi level by over 0.1 eV in 11, in r²SCAN's first supercell. The median of those falls was 0.4 eV (17% of the gap), and the largest 1.9 eV. Counting unstable charges too, 27 of 424 states fell by over 0.1 eV. This record's search had one more round than was tested there, and how often that still misses a structure wasn't measured.", "At a charge of +2 and +1, the search's last stage replaced its earlier state, for a gain of under 0.5 eV. That earlier state could still be the lower in a larger supercell or a hybrid.", "To scale any error here, 0.1 eV is 2.2% of this crystal's gap in HSE06. The tests and other runs of ours that the methods' notes cite mostly used earlier builds of the programs."], "on r²SCAN": ["Aligned by the mean electrostatic potential, HSE06's valence-band top lies 0.63 eV below r²SCAN's, and its conduction-band bottom 0.09 eV above r²SCAN's, whose gap is 3.81 eV with the supercell's settings. Unless it is said below, a deep level stays put while those edges move, so its depth changes by that edge's shift.", "With r²SCAN, VASP also relaxed the states that are stable or nearly so in a larger supercell, of 128 atoms whose images lie 12.0 Å apart, and corrected them likewise. That changed their energies by +0.03 eV at +4, +0.12 eV at +3, −0.02 eV at +2, +0.21 eV at +1 and +0.36 eV at 0. The results include those changes, while the structures and the relaxation that follows a capture are the first cell's. Any other charge takes the change of the nearest one that was repeated. Counting from the valence-band top, the first cell alone gave (+4/+3) at 0.53 eV; (+3/+2) at 0.69 eV; (+2/+1) at 0.80 eV; (+1/0) at 1.35 eV. A still larger cell might move (+2/+1), (+1/0) and the formation energy by up to as much again, either way.", "The level (+4/+2) takes more than one electron at once, but there the charge +3 lies 0.04 eV higher, so near that a negative U isn't shown. No negative state was found to be stable in the gap (though the crossing (0/−1) lies only 0.33 eV inside the conduction band).", "At a charge of +4, it has 6 N at 2.13 to 2.22 Å and 3 Al at 2.36 to 2.52 Å, and 2 Al atoms have moved 0.9 Å away from it. At a charge of +2, it has 2 N at 1.83 to 2.21 Å, and 2 Al atoms have moved 0.8 to 0.9 Å away from it. At a charge of +1, with one unpaired electron and 75% of the atoms' spin on one N and one Pt, it has 2 N at 1.89 to 2.14 Å and 1 Al at 2.30 Å, and one Al atom has moved 1.0 Å away from it. At a charge of 0, it has 2 N at 2.03 to 2.07 Å and 2 Al at 2.19 to 2.36 Å, and one Al atom has moved 1.1 Å away from it.", "By these energies the crystal can't form from N₂ at 1000 K and 1 bar (−1.03 eV for N), so, of the growths that its competing phases allow, the one that needs the least of that gas is taken, whether or not it is the best. These energies put the crystal 45 meV per atom above its competing phases of other formulas, so it is taken as level with them, which narrows the chemical potentials' range or fixes them. From its element at 0 K, whatever else that would form, it costs 1.88 eV less.", "At a charge of +1 the defect can capture an electron from the conduction-band bottom, which frees 3.03 eV. The atoms then move, by 6.2 amu^½ Å in mass-weighted distance, and give 1.01 eV to phonons, so the emission peaks at 2.02 eV. Of that relaxation, 0.23 eV is the correction for the cell's size, mostly for the ions' polarisation beyond it. The motion and its forces are only those within the cell. By the forces that set off that motion, the phonons' mean energy is 57 meV. That makes the band 0.56 eV wide at half its height in the cold, and 0.63 eV at 300 K. The two states' parabolas cross 1.0 eV up, which is the classical barrier to capture without light. Any error in HSE06's gap passes into these energies. Stiff modes rule the phonons' mean energy, and far softer ones the atoms' motion, so that Huang–Rhys factor can't be trusted. This isn't the light of a transition within Pt's own d or f shells, which wasn't calculated. In our tests of an earlier version of this method in GaN, emission peaks were 0.15 to 0.9 eV too low, or 4 to 26% of its gap.", "Where Pt has a partly filled d or f shell, its levels are less sure, since r²SCAN misplaces such a shell.", "The size correction reaches 5.0 eV in the first supercell, so the energy at a charge of +4, +3 and +2 is less sure. The level (+4/+2) lies inside r²SCAN's own valence band, and would leave the gap if it moved with that edge to HSE06's. HSE06 often makes so wide a gap too narrow, by a few tenths of an eV or, in the widest, by over 2 eV, so levels may lie further from one edge or both than is given, and one just inside the true gap may be missed. The edges' error also passes into the formation energies of charged states, and of those with a shallow or localised carrier.", "The chemical potentials rest on energies at 0 K in r²SCAN, by our DFT code, of the elements, the host and any competing phases, each relaxed within its symmetry and searched for lower magnetic states in small cells. Those phases were picked from lists of known and predicted crystals by earlier calculations and learned potentials' estimates, so one may have been missed. Unmeasured cells that seem to be only the host with a little of the guest weren't counted.", "The potentials depend on a compound of which our lists have no measured structure. If it isn't really so stable, the defect would usually cost less."], "on HSE06": ["Our DFT code then relaxed the perfect cell and eight of the defect's structures in HSE06, on the same lattice. The perfect cell's atoms moved by up to 0.01 Å, which gained 0.01 eV, and the defect's structures were given the same moves beforehand. The valence-band top and the gap of 4.54 eV are HSE06's by our DFT code for the crystal's own cell, whose atoms were relaxed likewise, but on a k-mesh and with its symmetry kept. That widened the gap by 0.01 eV.", "At each structure's end our DFT code searched for a lower electronic state, with the net spin free. The atoms were held in that search, so it can miss a state that is lower only once they have moved. For the states that count it found none more than 0.03 eV lower.", "With r²SCAN, VASP also relaxed the states that are stable or nearly so in a larger supercell, of 128 atoms whose images lie 12.0 Å apart, and corrected them likewise. That changed their energies by +0.03 eV at +4, +0.12 eV at +3, −0.02 eV at +2, +0.21 eV at +1 and +0.36 eV at 0. HSE06 wasn't run in that cell, and its energies at those charges are given the same changes. A still larger cell might move a level by up to as much again, either way. Any other charge takes the change of the nearest one that was repeated.", "As the Fermi level rises through the gap, the defect's charge goes from +4 to +2, then +1, then 0. (+4/+2) lies 0.57 eV above the valence-band top and 3.97 eV below the conduction-band bottom. It takes more than one electron at once, but there the charge +3 lies 0.01 eV higher, so near that a negative U isn't shown. (+2/+1) lies 0.95 eV above the valence-band top and 3.59 eV below the conduction-band bottom. (+1/0) lies 1.33 eV above the valence-band top and 3.21 eV below the conduction-band bottom. No negative state was found to be stable in the gap (though the crossing (0/−1) lies only 0.30 eV inside the conduction band).", "Counting from the valence-band top, the study from r²SCAN's energies, in HSE06's gap of 4.53 eV on r²SCAN's structure, has (+4/+2) at 0.58 eV; (+2/+1) at 1.03 eV; (+1/0) at 1.50 eV.", "At a charge of +4, it has 6 N at 2.11 to 2.19 Å and 3 Al at 2.36 to 2.54 Å, and 2 Al atoms have moved 0.9 Å away from it. At a charge of +2, it has 2 N at 1.82 to 2.18 Å, and 2 Al atoms have moved 0.8 to 0.9 Å away from it. At a charge of +1, with one unpaired electron and 72% of the atoms' spin on one N and one Pt, it has 2 N at 1.88 to 2.11 Å, and one Al atom has moved 1.0 Å away from it. At a charge of 0, it has 2 N at 2.01 to 2.05 Å and 2 Al at 2.20 to 2.38 Å, and one Al atom has moved 1.2 Å away from it.", "The defect's own relaxation in HSE06 gained 0.05 eV at +4, 0.04 eV at +3, 0.03 eV at +2, 0.02 eV at +1, 0.02 eV at 0, 0.03 eV at −1 and 0.01 eV at −2.", "At a charge of +1 the defect can capture an electron from the conduction-band bottom, which frees 3.21 eV. The atoms then move, by 6.0 amu^½ Å in mass-weighted distance, and give 1.07 eV to phonons, so the emission peaks at 2.14 eV. Of that relaxation, 0.23 eV is the correction for the cell's size, mostly for the ions' polarisation beyond it. The motion and its forces are only those within the cell. By the forces that set off that motion, the phonons' mean energy is 59 meV. That makes the band 0.59 eV wide at half its height in the cold, and 0.65 eV at 300 K. The two states' parabolas cross 1.1 eV up, which is the classical barrier to capture without light. Any error in HSE06's gap passes into these energies. Stiff modes rule the phonons' mean energy, and far softer ones the atoms' motion, so that Huang–Rhys factor can't be trusted. This isn't the light of a transition within Pt's own d or f shells, which wasn't calculated. This hybrid's light, as it's calculated here, wasn't checked against measurement.", "Where Pt has a partly filled d or f shell, its levels are less sure, since its starting structures and spins come from semilocal functionals, and a hybrid too can misplace such a shell.", "HSE06 often makes so wide a gap too narrow, by a few tenths of an eV or, in the widest, by over 2 eV, so levels may lie further from one edge or both than is given, and one just inside the true gap may be missed.", "The search can miss holes that are trapped on separate anions, and the hybrid was given a further start for them only where its notes say so, on one choice of atoms. So a state with several holes may lie lower than any here, by some tenths of an eV or more, which would move or add levels on the valence band's side."], "on DD-RSH-CAM": ["Our DFT code then relaxed the perfect cell and eight of the defect's structures in DD-RSH-CAM, on the same lattice. The perfect cell's atoms moved by up to 0.01 Å, which gained 0.01 eV, and the defect's structures were given the same moves beforehand. The valence-band top and the gap of 5.22 eV are DD-RSH-CAM's by our DFT code for the crystal's own cell, whose atoms were relaxed likewise, but on a k-mesh and with its symmetry kept. That widened the gap by 0.01 eV. DD-RSH-CAM's share of exact exchange falls from 100% at short range to 22% at long range, which is the inverse of the crystal's electronic permittivity, and is half way between at 0.3 Å.", "At each structure's end our DFT code searched for a lower electronic state, with the net spin free. The atoms were held in that search, so it can miss a state that is lower only once they have moved. For the states that count it found none more than 0.03 eV lower.", "With r²SCAN, VASP also relaxed the states that are stable or nearly so in a larger supercell, of 128 atoms whose images lie 12.0 Å apart, and corrected them likewise. That changed their energies by +0.03 eV at +4, +0.12 eV at +3, −0.02 eV at +2, +0.21 eV at +1 and +0.36 eV at 0. DD-RSH-CAM wasn't run in that cell, and its energies at those charges are given the same changes. A still larger cell might move a level by up to as much again, either way. Any other charge takes the change of the nearest one that was repeated.", "As the Fermi level rises through the gap, the defect's charge goes from +4 to +3, then +2, then +1, then 0. (+4/+3) lies 0.97 eV above the valence-band top and 4.25 eV below the conduction-band bottom. (+3/+2) lies 1.11 eV above the valence-band top and 4.11 eV below the conduction-band bottom. (+2/+1) lies 1.26 eV above the valence-band top and 3.96 eV below the conduction-band bottom. (+1/0) lies 1.84 eV above the valence-band top and 3.37 eV below the conduction-band bottom. No negative state was found to be stable in the gap (though the crossing (0/−1) lies only 0.23 eV inside the conduction band).", "Counting from the valence-band top, the study from r²SCAN's energies, in HSE06's gap of 4.5 eV, has (+4/+2) at 0.58 eV; (+2/+1) at 1.03 eV; (+1/0) at 1.50 eV. That puts (+4/+2) 3.95 eV, (+2/+1) 3.50 eV and (+1/0) 3.03 eV below HSE06's conduction-band bottom.", "At a charge of +4, it has 6 N at 2.11 to 2.19 Å and 3 Al at 2.35 to 2.54 Å, and 2 Al atoms have moved 0.9 Å away from it. At a charge of +3, with one unpaired electron and 53% of the atoms' spin on one Pt, it has 6 N at 2.10 to 2.39 Å and 3 Al at 2.38 to 2.52 Å, and 2 Al atoms have moved 0.9 to 1.0 Å away from it. At a charge of +2, it has 2 N at 1.81 to 2.18 Å, and 2 Al atoms have moved 0.8 to 0.9 Å away from it. At a charge of +1, with one unpaired electron and 74% of the atoms' spin on one N and one Pt, it has 2 N at 1.88 to 2.11 Å, and one Al atom has moved 1.0 Å away from it. At a charge of 0, it has 2 N at 2.02 to 2.04 Å and 2 Al at 2.20 to 2.37 Å, and one Al atom has moved 1.2 Å away from it.", "The defect's own relaxation in DD-RSH-CAM gained 0.06 eV at +4, 0.05 eV at +3, 0.04 eV at +2, 0.03 eV at +1, 0.03 eV at 0, 0.04 eV at −1 and 0.03 eV at −2.", "At a charge of +1 the defect can capture an electron from the conduction-band bottom, which frees 3.37 eV. The atoms then move, by 6.0 amu^½ Å in mass-weighted distance, and give 1.13 eV to phonons, so the emission peaks at 2.25 eV. Of that relaxation, 0.23 eV is the correction for the cell's size, mostly for the ions' polarisation beyond it. The motion and its forces are only those within the cell. By the forces that set off that motion, the phonons' mean energy is 58 meV. That makes the band 0.60 eV wide at half its height in the cold, and 0.67 eV at 300 K. The two states' parabolas cross 1.1 eV up, which is the classical barrier to capture without light. Any error in DD-RSH-CAM's gap passes into these energies. Stiff modes rule the phonons' mean energy, and far softer ones the atoms' motion, so that Huang–Rhys factor can't be trusted. This isn't the light of a transition within Pt's own d or f shells, which wasn't calculated. This hybrid's light, as it's calculated here, wasn't checked against measurement.", "Where Pt has a partly filled d or f shell, its levels are less sure, since its starting structures and spins come from semilocal functionals, and a hybrid too can misplace such a shell.", "The charges +3 and +2 are stable by 0.07 eV at most, which is within this method's error, so they may not all be stable.", "The search can miss holes that are trapped on separate anions, and the hybrid was given a further start for them only where its notes say so, on one choice of atoms. So a state with several holes may lie lower than any here, by some tenths of an eV or more, which would move or add levels on the valence band's side."]}, "run_times": ["HSE06 single point, with a search for lower states, in our DFT code, 2 runs (64 to 65 atoms): 52 to 89 s each on 8 vCPUs (AMD EPYC).", "HSE06 relaxation, with a search for lower states, in our DFT code, 10 runs (64 to 65 atoms): 68 to 1,264 s each on 8 vCPUs (AMD EPYC, Intel Xeon).", "HSE06 band edges of the host in our DFT code (16 atoms): 20 s on 16 vCPUs (AMD EPYC).", "HSE06 relaxation of the host's own cell in our DFT code (16 atoms): 82 s on 8 vCPUs (Intel Xeon).", "HSE06 band edges of the host in our DFT code (16 atoms): 69 s on 8 vCPUs (Intel Xeon).", "DD-RSH-CAM single point, with a search for lower states, in our DFT code, 2 runs (64 to 65 atoms): 67 to 201 s each on 8 vCPUs (AMD EPYC).", "DD-RSH-CAM relaxation, with a search for lower states, in our DFT code, 10 runs (64 to 65 atoms): 85 to 1,665 s each on 8 vCPUs (AMD EPYC, Intel Xeon).", "DD-RSH-CAM band edges of the host in our DFT code (16 atoms): 29 s on 16 vCPUs (AMD EPYC).", "DD-RSH-CAM relaxation of the host's own cell in our DFT code (16 atoms): 123 s on 8 vCPUs (Intel Xeon).", "DD-RSH-CAM band edges of the host in our DFT code (16 atoms): 55 s on 8 vCPUs (Intel Xeon).", "HSE06 single point of a reference in our DFT code (1 atoms): 16 s on 8 vCPUs (AMD EPYC).", "r²SCAN single point, with a search for lower states, in our DFT code, 5 runs (64 to 65 atoms): 47 to 165 s each on 8 vCPUs (AMD EPYC, Intel Xeon).", "r²SCAN single point of a reference in our DFT code (1 atoms): 3 s on 8 vCPUs (AMD EPYC).", "G₀W₀ of the host in our DFT code (16 atoms): 15 s on 16 vCPUs (AMD EPYC).", "G₀W₀ of a doped supercell in our DFT code, 3 runs (65 atoms): 57 to 143 s each on 16 vCPUs (Intel Xeon)."]}